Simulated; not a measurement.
{"formula": "KLiAgF6", "space_group": "C2", "property": "magnetic ground state among collinear orders", "method": {"name": "r²SCAN", "program": "dft", "known_error": "On insulators without a U in our tests, it told rightly whether a magnet has a net moment or is an antiferromagnet in 124 of 135, missed measured ordered moments by 0.4 μB on average, and gave an order to 9 of 22 that really have none. Its competing phases and elements may have used any of our builds. Put on one zero, their energies agreed within 0.13 meV per atom in nine of ten, but about one magnetic run in fifty ended in another state."}, "notes": ["The moments are spins alone, and a site's is that within a sphere whose radius is about 0.4 of its atom's shortest bond.", "A label such as F2 counts that element's sites, in the structure's order."], "caution": "Some of these results are doubtful; see the notes after them.", "structure": {"cell": {"a": 5.372, "b": 8.92, "c": 5.827, "beta": 91.2}, "sites": [["K", "2a", 0, 0, 0], ["Li", "2b", 0, 0.6796, 0.5], ["Ag", "2b", 0, 0.3361, 0.5], ["F", "4c", 0.137, 0.496, 0.6846], ["F", "4c", 0.1707, 0.1869, 0.6842], ["F", "4c", 0.1821, 0.8152, 0.7002]], "relaxed_in": "r²SCAN", "starting_structure": "a calculated one from the Alexandria database"}, "values": {"magnetic_order": "ferromagnetic", "kind_of_order_is_decided_in_this_method": false, "net_moment_μB_per_formula_unit": 1.0, "magnetisation_T": 0.083, "site_moments_μB": {"Ag": 0.38, "F2": 0.04, "F3": 0.23}, "list_of_orders": [{"order": "spins opposed in half of the Ag–Ag pairs at 5.21 Å and all at 5.83 Å", "energy_meV_per_magnetic_atom": -0.2}, {"order": "spins opposed in half of the Ag–Ag pairs at 5.21 Å and none at 5.83 Å", "energy_meV_per_magnetic_atom": -0.2}, {"order": "spins opposed in none of the Ag–Ag pairs at 5.21 Å and all at 5.83 Å", "energy_meV_per_magnetic_atom": -0.1}, {"order": "parallel spins", "energy_meV_per_magnetic_atom": 0}, {"order": "spins opposed in all of the Ag–Ag pairs at 5.21 Å and all at 5.83 Å", "energy_meV_per_magnetic_atom": 0.1}]}, "ground_state": {"method": "r²SCAN", "program": "dft", "energy_above_hull_meV_per_atom": 37}, "notes_on_the_results": {"notes": ["By their coarse meshes of k-points, the list's energies can be several meV off.", "The lowest orders that were compared lie within 1 meV per magnetic atom of each other, so in this method the crystal would order only below about 10 K, if at all, unless other pairs of spins couple more strongly.", "The magnetic order is undecided, since the lowest states are too close to rank with confidence. One of them has opposed spins and no net moment, and the values are for another.", "No state is clearly lower than this one, of those found from seven collinear starts. The list's distances and energies, per Ag, are from rougher runs with fewer k-points, on the structure relaxed from parallel spins. With the full k-points, and relaxed only where that promised a gain, the best other state lies 0.2 meV per Ag lower. That is so slight that parallel spins are shown by convention. The gap depends on the order: in r²SCAN and on the same k-points, another state, with opposed spins and no net moment, has a gap that is 0.06 eV wider. The list leaves out further states, from +0.1 up.", "Without a U, the gap in r²SCAN of a compound with moments on an open d shell can be several times too narrow."]}}